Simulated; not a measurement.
{"series": "Reduction of M(III) with 1 × hydroxylamine, at a net charge of +3, to M(II), with no proton", "what_changes": "the element M", "about": "These values are gathered from the members' own records, and the series may have further members that aren't given here. A pair of members is compared in the methods that have both. The methods disagree on it if two put it in opposite orders, each by more than any stated margin, and it's otherwise too close to tell if one is within that margin. Signs are counted likewise. A percentage is null where the mean size is within the margin. Agreement between methods doesn't show that they're right.", "quantities": [{"quantity": "standard potential against the hydrogen electrode, in V, with 12 outer waters", "methods_and_checks": ["Single points in def2-TZVPD and SMD water, with any CCSD(T) in a local approximation (DLPNO) and near its basis limit, on B3LYP-D4's structures and vibrations of the lowest forms that a learned potential proposed, at 25 °C. Any CCSD(T) has ωB97M-V's outer waters. All methods share their arrangements, which scatter by about 6 kJ/mol a solute, so small differences between members may be chance. Against 76 potentials that were measured, or follow from measured constants, ωB97M-V's values with 12 outer waters were 0.20 V off on average (34% of their mean size), with a mean error of +0.12. The other methods' average misses were: PBE0-D3(BJ) 0.19, r²SCAN-D4 0.31, CCSD(T) 0.08 (on 12). Between like-charged cases that differ only in the ion or the ligand, the 104 changes were off by 35% of their measured mean size, and 96% of the 83 of 0.2 V or more had the right sign. Within one oxidation state, the 46 changes were off by 14% of their measured mean size, and 100% of the 35 of 0.2 V or more had the right sign. The check of ωB97M-V, whose marks were 0.3 V, 50% and 85%, was passed."], "members": [{"member": "Fe", "note": "[Fe(NH₂OH)(H₂O)₅]³⁺ + e⁻ ⇌ [Fe(NH₂OH)(H₂O)₅]²⁺.", "ωB97M-V": 1.02, "PBE0-D3(BJ)": 0.85, "r²SCAN-D4": 0.33}, {"member": "Ru", "note": "[Ru(NH₂OH)(H₂O)₅]³⁺ + e⁻ ⇌ [Ru(NH₂OH)(H₂O)₅]²⁺.", "ωB97M-V": 0.43, "PBE0-D3(BJ)": 0.26, "r²SCAN-D4": -0.03}], "agreement": {"margin": 0.05, "all methods": {"on_each_member's_sign": {"agree": 1, "disagree": 0, "too_close_to_tell": 1}, "on_each_pair's_order": {"agree": 1, "disagree": 0}}, "PBE0-D3(BJ) against ωB97M-V": {"on_each_member's_sign": {"agree": 2, "disagree": 0}, "on_each_pair's_order": {"agree": 1, "disagree": 0}, "mean_difference": -0.17, "mean_absolute_difference_as_percent_of_the_mean_size": 23.4, "mean_absolute_difference_in_changes_between_members_as_percent_of_their_mean_size": 0.0}, "r²SCAN-D4 against ωB97M-V": {"on_each_member's_sign": {"agree": 1, "disagree": 0, "too_close_to_tell": 1}, "on_each_pair's_order": {"agree": 1, "disagree": 0}, "mean_difference": -0.575, "mean_absolute_difference_as_percent_of_the_mean_size": 79.3, "mean_absolute_difference_in_changes_between_members_as_percent_of_their_mean_size": 39.0}}}, {"quantity": "standard potential against the hydrogen electrode, in V, with no outer waters", "methods_and_checks": ["Single points in def2-TZVPD and SMD water, with any CCSD(T) in a local approximation (DLPNO) and near its basis limit, on B3LYP-D4's structures and vibrations of the lowest forms that a learned potential proposed, at 25 °C. Each species' form was chosen by ωB97M-V, allowing for outer waters, and so needn't be its lowest without them, or in another method. Against 76 potentials that were measured, or follow from measured constants, ωB97M-V's values with no outer waters were 0.47 V off on average (83% of their mean size), with a mean error of +0.43. The other methods' average misses were: PBE0-D3(BJ) 0.36, r²SCAN-D4 0.27, LC-ωPBE-D3(BJ) 0.44, CCSD(T) 0.29 (on 12). Between like-charged cases that differ only in the ion or the ligand, the 104 changes were off by 29% of their measured mean size, and 99% of the 83 of 0.2 V or more had the right sign. Within one oxidation state, the 46 changes were off by 18% of their measured mean size, and 100% of the 35 of 0.2 V or more had the right sign. The check of ωB97M-V, whose marks were 0.3 V, 50% and 85%, was missed."], "members": [{"member": "Fe", "note": "[Fe(NH₂OH)(H₂O)₅]³⁺ + e⁻ ⇌ [Fe(NH₂OH)(H₂O)₅]²⁺.", "ωB97M-V": 1.58, "PBE0-D3(BJ)": 1.26, "r²SCAN-D4": 0.75, "LC-ωPBE-D3(BJ)": 1.54}, {"member": "Ru", "note": "[Ru(NH₂OH)(H₂O)₅]³⁺ + e⁻ ⇌ [Ru(NH₂OH)(H₂O)₅]²⁺.", "ωB97M-V": 1.08, "PBE0-D3(BJ)": 0.76, "r²SCAN-D4": 0.5, "LC-ωPBE-D3(BJ)": 0.75}], "agreement": {"margin": 0.05, "all methods": {"on_each_member's_sign": {"agree": 2, "disagree": 0}, "on_each_pair's_order": {"agree": 1, "disagree": 0}}, "PBE0-D3(BJ) against ωB97M-V": {"on_each_member's_sign": {"agree": 2, "disagree": 0}, "on_each_pair's_order": {"agree": 1, "disagree": 0}, "mean_difference": -0.32, "mean_absolute_difference_as_percent_of_the_mean_size": 24.1, "mean_absolute_difference_in_changes_between_members_as_percent_of_their_mean_size": 0.0}, "r²SCAN-D4 against ωB97M-V": {"on_each_member's_sign": {"agree": 2, "disagree": 0}, "on_each_pair's_order": {"agree": 1, "disagree": 0}, "mean_difference": -0.705, "mean_absolute_difference_as_percent_of_the_mean_size": 53.0, "mean_absolute_difference_in_changes_between_members_as_percent_of_their_mean_size": 50.0}, "LC-ωPBE-D3(BJ) against ωB97M-V": {"on_each_member's_sign": {"agree": 2, "disagree": 0}, "on_each_pair's_order": {"agree": 1, "disagree": 0}, "mean_difference": -0.185, "mean_absolute_difference_as_percent_of_the_mean_size": 13.9, "mean_absolute_difference_in_changes_between_members_as_percent_of_their_mean_size": 58.0}}}]}